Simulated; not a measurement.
{"formula": "Ta2RuPdSn2", "space_group": "I-42d", "property": "elastic stiffness", "method": {"name": "r²SCAN, from the stresses under strains of about 1% with the atoms relaxed, at 0 K", "program": "dft", "known_error": "In our tests of r²SCAN on semiconductors and insulators without moments, the bulk modulus was typically 6% from the measured one (167 crystals), and the shear modulus 4%, mostly too high (57)."}, "notes": ["The constants are the independent ones, in Voigt's notation, with x along a and y in the plane of a and b.", "The first three moduli are a polycrystal's, as Hill's means of Reuss's and Voigt's bounds, and they give the sound speeds and the Debye temperature. The hydrostatic bulk modulus is a single crystal's, in the limit of zero pressure. The minimum conductivity is Cahill's estimate of what vibrations alone would carry in the same solid fully disordered, at high temperature, and isn't the crystal's.", "An elastically stable crystal can still have unstable vibrations.", "The values leave out spin–orbit coupling.", "The remaining notes are on the crystal's structure and ground state.", "In an intermetallic compound, boride, carbide or silicide of a transition metal, the gap in r²SCAN can be too wide as well as too narrow."], "values": {"bulk_modulus_GPa": 171, "shear_modulus_GPa": 70.7, "young_modulus_GPa": 186, "poisson_ratio": 0.32, "elastically_stable": true, "elastic_constants_GPa": {"C11": 252, "C12": 129, "C13": 130, "C33": 256, "C44": 77.6, "C66": 76.2}, "density_g_per_cm3": 11.3, "hydrostatic_bulk_modulus_GPa": 171, "bulk_modulus_bounds_GPa": [171, 171], "shear_modulus_bounds_GPa": [70.3, 71.1], "universal_anisotropy_index": 0.05, "bulk_over_shear_modulus": 2.42, "young_moduli_along_x_y_z_GPa": [165, 165, 168], "linear_compressibilities_along_x_y_z_per_TPa": [1.97, 1.97, 1.9], "longitudinal_sound_speed_km_per_s": 4.84, "transverse_sound_speed_km_per_s": 2.5, "mean_sound_speed_km_per_s": 2.8, "debye_temperature_K": 308, "minimum_lattice_thermal_conductivity_W_per_m_K": 0.75}, "structure": {"cell": {"a": 6.193, "c": 12.35}, "sites": [["Ta", "8d", 0.239, 0.25, 0.125], ["Ru", "4a", 0, 0, 0], ["Pd", "4b", 0, 0, 0.5], ["Sn", "8d", 0.7486, 0.25, 0.125]], "relaxed_in": "r²SCAN", "starting_structure": "a calculated one from the Open Quantum Materials Database"}, "ground_state": {"method": "r²SCAN", "program": "dft", "energy_above_hull_meV_per_atom": 50, "magnetic_order": "none"}, "run_times": {"this_property": ["r²SCAN relaxation in a fixed cell for the elastic constants, 4 runs (12 atoms, 245 k-points, 4 steps): 27 to 37 s each on 16 vCPUs (AMD EPYC), summing to 2.2 min."]}}